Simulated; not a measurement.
{"series": "Exchange of H in SiH3(NsBu2) with a co-reactant, in the gas", "what_changes": "the co-reactant", "about": "These values are gathered from the members' own records, and the series may have further members that aren't given here. A pair of members is compared in the methods that have both. The methods disagree on it if two put it in opposite orders, each by more than any stated margin, and it's otherwise too close to tell if one is within that margin. Signs are counted likewise. A percentage is null where the mean size is within the margin. Agreement between methods doesn't show that they're right.", "quantities": [{"quantity": "the reaction's enthalpy at 298 K, in kJ/mol", "methods_and_checks": ["Single points, in Gaussian bases, on PBE0-D3(BJ) structures, with shared vibrational and spin–orbit terms. CCSD(T) is in a triple-zeta basis, with MP2's correction to quadruple zeta. A member may never have been made. The check that follows covers only the members that are marked as within it. On 30 measured exchange enthalpies (nearly all the mean, per ligand, of replacing all of a centre's halides, methyls or hydrides with HF or water), ωB97M-V is off by a mean of 5 kJ/mol (11%), and passes the marks that were set beforehand."], "members": [{"member": "HF, which leaves F on the centre and gives H–H", "note": "It's within the check.", "ωB97M-V": -146.3, "PBE0-D3(BJ)": -135.5, "r²SCAN-D4": -151.1, "ωB97M(2)": -145.1, "CCSD(T)": -146.4}, {"member": "NH3, which leaves NH2 on the centre and gives H–H", "note": "It's within the check.", "ωB97M-V": -54.8, "PBE0-D3(BJ)": -48.8, "r²SCAN-D4": -55.5, "ωB97M(2)": -53.0, "CCSD(T)": -54.4}, {"member": "H2O, which leaves OH on the centre and gives H–H", "note": "It's within the check.", "ωB97M-V": -98.0, "PBE0-D3(BJ)": -89.4, "r²SCAN-D4": -101.3, "ωB97M(2)": -96.8, "CCSD(T)": -98.2}], "agreement": {"margin": 4.0, "all methods": {"on_each_member's_sign": {"agree": 3, "disagree": 0}, "on_each_pair's_order": {"agree": 3, "disagree": 0}}, "PBE0-D3(BJ) against ωB97M-V": {"on_each_member's_sign": {"agree": 3, "disagree": 0}, "on_each_pair's_order": {"agree": 3, "disagree": 0}, "mean_difference": 8.47, "mean_absolute_difference_as_percent_of_the_mean_size": 8.5, "mean_absolute_difference_in_changes_between_members_as_percent_of_their_mean_size": 5.2}, "r²SCAN-D4 against ωB97M-V": {"on_each_member's_sign": {"agree": 3, "disagree": 0}, "on_each_pair's_order": {"agree": 3, "disagree": 0}, "mean_difference": -2.93, "mean_absolute_difference_as_percent_of_the_mean_size": 2.9, "mean_absolute_difference_in_changes_between_members_as_percent_of_their_mean_size": 4.5}, "ωB97M(2) against ωB97M-V": {"on_each_member's_sign": {"agree": 3, "disagree": 0}, "on_each_pair's_order": {"agree": 3, "disagree": 0}, "mean_difference": 1.4, "mean_absolute_difference_as_percent_of_the_mean_size": 1.4, "mean_absolute_difference_in_changes_between_members_as_percent_of_their_mean_size": 0.7}, "CCSD(T) against ωB97M-V": {"on_each_member's_sign": {"agree": 3, "disagree": 0}, "on_each_pair's_order": {"agree": 3, "disagree": 0}, "mean_difference": 0.0333, "mean_absolute_difference_as_percent_of_the_mean_size": 0.2, "mean_absolute_difference_in_changes_between_members_as_percent_of_their_mean_size": 0.7}}}, {"quantity": "the saddle point's enthalpy over the separate reactants at 298 K, in kJ/mol", "methods_and_checks": ["Single points, in Gaussian bases, on PBE0-D3(BJ) structures, with shared vibrational and spin–orbit terms. CCSD(T) is in a triple-zeta basis, with MP2's correction to quadruple zeta. A member may never have been made. The check that follows covers only the members that are marked as within it. A check on 9 measured activation energies (of β-hydride elimination from alkyls of B, Al and Ga, and of the decay of SiH4, Si2H6 and GeH4) missed its marks, as only 5 gave a saddle in PBE0. With ωB97M-V added for such saddles, 9 of the same cases give one, and ωB97M-V is off by a mean of 10 kJ/mol (6.3%), and most on Si2H6, whose saddle lies under its products. Its changes between like molecules are 83% off, and too few are clear for a verdict. Any complex of the two reactants isn't calculated here. Where a Lewis acid meets a base such as NH3 or H2O, the barrier from their complex can be higher by 100 kJ/mol or more."], "members": [{"member": "HF, which leaves F on the centre and gives H–H", "ωB97M-V": 105.7, "PBE0-D3(BJ)": 100.1, "r²SCAN-D4": 90.0, "ωB97M(2)": 112.1, "CCSD(T)": 118.0}, {"member": "NH3, which leaves NH2 on the centre and gives H–H", "ωB97M-V": 152.0, "PBE0-D3(BJ)": 136.3, "r²SCAN-D4": 135.8, "ωB97M(2)": 157.7, "CCSD(T)": 159.1}, {"member": "H2O, which leaves OH on the centre and gives H–H", "ωB97M-V": 131.3, "PBE0-D3(BJ)": 121.8, "r²SCAN-D4": 116.5, "ωB97M(2)": 137.2, "CCSD(T)": 139.4}], "agreement": {"margin": 4.0, "all methods": {"on_each_member's_sign": {"agree": 3, "disagree": 0}, "on_each_pair's_order": {"agree": 3, "disagree": 0}}, "PBE0-D3(BJ) against ωB97M-V": {"on_each_member's_sign": {"agree": 3, "disagree": 0}, "on_each_pair's_order": {"agree": 3, "disagree": 0}, "mean_difference": -10.3, "mean_absolute_difference_as_percent_of_the_mean_size": 7.9, "mean_absolute_difference_in_changes_between_members_as_percent_of_their_mean_size": 21.8}, "r²SCAN-D4 against ωB97M-V": {"on_each_member's_sign": {"agree": 3, "disagree": 0}, "on_each_pair's_order": {"agree": 3, "disagree": 0}, "mean_difference": -15.6, "mean_absolute_difference_as_percent_of_the_mean_size": 12.0, "mean_absolute_difference_in_changes_between_members_as_percent_of_their_mean_size": 3.0}, "ωB97M(2) against ωB97M-V": {"on_each_member's_sign": {"agree": 3, "disagree": 0}, "on_each_pair's_order": {"agree": 3, "disagree": 0}, "mean_difference": 6.0, "mean_absolute_difference_as_percent_of_the_mean_size": 4.6, "mean_absolute_difference_in_changes_between_members_as_percent_of_their_mean_size": 1.5}, "CCSD(T) against ωB97M-V": {"on_each_member's_sign": {"agree": 3, "disagree": 0}, "on_each_pair's_order": {"agree": 3, "disagree": 0}, "mean_difference": 9.17, "mean_absolute_difference_as_percent_of_the_mean_size": 7.1, "mean_absolute_difference_in_changes_between_members_as_percent_of_their_mean_size": 11.2}}}]}